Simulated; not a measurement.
{"molecule": "Mo(NtBu)Br2", "what": "How dibromo(tert-butylimido)molybdenum ionises, takes up an electron and breaks into ions, in the gas", "formula": "C4H9Br2MoN", "ligands": {"NtBu": "tert-butylimido"}, "about": "Each species is calculated as one molecule in vacuum, in its lowest form found. Molecules are chosen to fill series, and some have never been made.", "series": ["The ions of M(NtBu)Br2, in the gas", "The ions of Mo(NtBu)X2, in the gas", "The ions of Mo(NtBu)ₙBr2, in the gas", "The ions of Mo(NtBu)Brₙ, in the gas", "Ions by the loss of NtBu from M(NtBu)Br2, in the gas", "Ions by the loss of NtBu from Mo(NtBu)X2, in the gas", "Ions by the loss of NtBu from Mo(NtBu)Brₙ, in the gas", "Ions by the loss of Br from M(NtBu)Br2, in the gas", "Ions by the loss of X from Mo(NtBu)X2, in the gas", "Ions by the loss of Br from Mo(NtBu)ₙBr2, in the gas"], "method": {"program": "PySCF 2.15.1, with density fitting. Our own code converges most of its orbitals, by direct minimisation, moves the atoms, and does some of its sums in a faster order.", "structures": "Relaxed in ωB97X-D3(BJ) and def2-TZVP (def2-SVP on C and H past 12 atoms), with core potentials beyond Kr, and with diffuse s and p functions for an anion. Differences of its forces gave the harmonic vibrations. Hirshfeld's charges and spins rest on spherical, spin-restricted Hartree–Fock atoms in their ground configurations, with fractional fillings.", "search": "A neutral's shapes, conformers and spins were searched with the learned potential OrbMol-v2, and then with DFT. Each ion was relaxed in its likely spins, first in def2-SVP, from the neutral's structure, from forms that the potential proposed and, with up to 8 atoms, from stretched and bent ones. It's the lowest form that any start reached, even if its bonds changed. Other isomers weren't searched for, and may lie lower.", "energies": "Differences of single points on those structures, with all electrons and scalar relativity (X2C), in x2c-TZVPPall with diffuse s, p and d functions (on H, x2c-TZVPall with a diffuse s). Each electronic state is the lowest found in ωB97X-D3(BJ), and the other methods start from it. Open shells are unrestricted, and so is a singlet where that was found to lower it. The main method is ωB97M-V, whose VV10 term is added after convergence, and B2GP-PLYP is a double hybrid. Each species has the spin that is lowest in ωB97M-V, unless all three other functionals put another lower. PBE0, and r²SCAN more so, tend to spread a hole or an extra electron too widely, which makes such ions too stable. An anion counts only if it holds its electron, in ωB97M-V and at its own structure, since the energy of one that doesn't depends on the basis.", "shared_terms": "Every method's value includes the same spin–orbit shift, from two-component X2C with Boettger's screening, in a split-valence basis, with 30% exact and 70% non-collinear Slater exchange, whose spin part is scaled where a transition metal's spin would otherwise change. In tests that scaling itself lowered a state by up to 0.14 eV (2% of an ionisation energy), and which states had it isn't recorded. The shift can also miss much of a degenerate level's lowering, which matters most in small radicals of heavy metals. Adiabatic values and thresholds are for 0 K, with the same unscaled zero-point energies. Vertical ones have none. An affinity is positive where the anion lies below the neutral.", "neutrals_whose_search_was_refined_in_PBE0-D3(BJ)_in_dft": ["MoBr2"]}, "checks_against_measurements": ["On 24 measured vertical ionisation energies of transition metals' compounds (d⁰ and d¹⁰ halides and oxides, metallocenes and two carbonyls), ωB97M-V is off by a mean of 0.22 eV (2.3%), which passes the limit of 5% that was set beforehand, as do its trends. It had no case like this one, so this counts as unchecked.", "On 23 measured adiabatic ionisation energies of transition metals' compounds (small oxides, carbonyls, Cp compounds and three monofluorides), ωB97M-V is off by a mean of 0.22 eV (2.9%), which passes the limit of 5% that was set beforehand, as do its trends. It had no case like this one, so this counts as unchecked.", "On 36 measured adiabatic electron affinities of transition metals' compounds (mostly oxides and carbonyls, with only two halides), ωB97M-V is off by a mean of 0.20 eV (9.8%), which passes the limit of 12% that was set beforehand, as do its trends. It had no case like this one, so this counts as unchecked.", "On 14 measured vertical detachment energies (two thirds of them of metal halides' closed-shell anions), ωB97M-V is off by a mean of 0.13 eV (2.7%), but that is too few to judge. It gave no value for 1 more. Its mean signed error is -2.0%, and its largest is 0.22 eV. Its differences between related molecules are 17% off, and 5 of the 5 that are clearly not zero have the right sign. The other methods' mean errors are PBE0-D3(BJ) 11.1% on 14, r²SCAN-D4 15.0% on 14, B2GP-PLYP-D3(BJ) 5.4% on 14, CCSD(T) 1.2% on 14.", "On 16 measured thresholds of dissociative ionisation (of halomethanes, three hydrides and three carbonyls), ωB97M-V is off by a mean of 0.25 eV (2.1%), which passes the limit of 3% that was set beforehand, as do its trends. It had no case like this one, so this counts as unchecked.", "Vertical affinities and the other thresholds have no check of their own."], "check_of_the_search": "120 of these molecules, of up to 25 atoms, were drawn at random and calculated again from other starts, with twice the search. Of 63 main-group ones, 59 kept their ionisation energies and adiabatic affinity within 0.05 eV (about 0.5% of an ionisation energy), and in 1 a value changed by over 0.2 eV or only one search found the ion. Of 57 with a transition metal, 54 kept their ionisation energies and adiabatic affinity within 0.05 eV (about 0.5% of an ionisation energy), and in none a value changed by over 0.2 eV or only one search found the ion.", "check_in_a_second_code": "Psi4 1.11 repeated ωB97M-V's single points for 56 small molecules drawn at random, from its own first guess and with no search for the electronic state. Of 99 adiabatic ionisation energies and affinities, 88 agree within 0.02 eV (about 0.2% of an ionisation energy, or 1% of an affinity), and 9 differ by over 0.1 eV. In 8 of those Psi4's total energies are the higher, as they would be if it stopped in a higher state. The median difference is 0.3 meV. ", "doubts": ["Some of these results are doubtful; see the notes after them."], "ionisation": {"vertical_ionisation_energy": {"eV": {"ωB97M-V": 8.18, "PBE0-D3(BJ)": 7.97, "r²SCAN-D4": 7.71, "B2GP-PLYP-D3(BJ)": 7.88}, "agreement": "They agree on its sign, and span 0.47 eV (6% of ωB97M-V's).", "of_which_eV": {"spin–orbit": -0.01}}, "adiabatic_ionisation_energy": {"eV": {"ωB97M-V": 7.9, "PBE0-D3(BJ)": 7.72, "r²SCAN-D4": 7.52, "B2GP-PLYP-D3(BJ)": 7.54}, "agreement": "They agree on its sign, and span 0.38 eV (5% of ωB97M-V's).", "of_which_eV": {"zero-point": 0.01, "spin–orbit": -0.01}}, "the_ion's_relaxation_from_the_neutral's_structure_in_ωB97M-V_eV": -0.3, "the_orbital_that_is_emptied_in_ωB97M-V": {"percent_on": {"Mo 4d": 67, "Br 4p": 31}, "rms_radius_Å": 1.7, "without_that_electron_it_is_a": "doublet"}}, "attachment": {"vertical_electron_affinity": {"eV": {"ωB97M-V": 1.57, "PBE0-D3(BJ)": 1.35, "r²SCAN-D4": 1.32, "B2GP-PLYP-D3(BJ)": 1.53}, "agreement": "They agree on its sign, and span 0.25 eV (16% of ωB97M-V's).", "of_which_eV": {"spin–orbit": 0.0}}, "adiabatic_electron_affinity": {"eV": {"ωB97M-V": 1.7, "PBE0-D3(BJ)": 1.58, "r²SCAN-D4": 1.54, "B2GP-PLYP-D3(BJ)": 1.49}, "agreement": "They agree on its sign, and span 0.21 eV (12% of ωB97M-V's).", "of_which_eV": {"zero-point": 0.04, "spin–orbit": 0.0}}, "anion's_vertical_detachment_energy": {"eV": {"ωB97M-V": 2.35, "PBE0-D3(BJ)": 2.24, "r²SCAN-D4": 2.13, "B2GP-PLYP-D3(BJ)": 2.29}, "agreement": "They agree on its sign, and span 0.22 eV (9% of ωB97M-V's).", "of_which_eV": {"spin–orbit": -0.01}}, "the_ion's_relaxation_from_the_neutral's_structure_in_ωB97M-V_eV": -0.09, "the_extra_electron's_orbital_in_the_relaxed_anion_in_ωB97M-V": {"percent_on": {"Mo 4d": 58, "Br 4p": 13, "N 2p": 12, "Mo 5s": 5, "beyond the free atoms' filled and partly filled shells": 6}, "rms_radius_Å": 1.8, "without_that_electron_it_is_a": "triplet"}}, "breaking": {"a_threshold_is": "The least energy that an electron has to bring, for two parts at rest in their lowest forms. An ion can appear later than that, since no barrier or rate of breaking is calculated, and attachment happens only at the molecule's resonances, which aren't calculated either. A negative threshold means that the step gives out energy. To break a bond into neutrals or an ion pair, an electron usually has to excite the molecule first, which can take several eV more than the energy given. Only the breaks that are listed were calculated, and another, such as one within a ligand or the loss of H2 or HX, may need less.", "breaks": [{"parts": [{"species": "MoBr2", "name": "molybdenum dibromide", "spins": {"MoBr2": "quintet", "MoBr2⁺": "quartet", "MoBr2⁻": "sextet"}, "in_ωB97M-V_eV": {"adiabatic ionisation energy": 8.54, "adiabatic electron affinity": 2.59}}, {"species": "NtBu", "name": "tert-butylnitrene", "spins": {"NtBu": "triplet", "NtBu⁺": "doublet", "NtBu⁻": "doublet"}, "in_ωB97M-V_eV": {"adiabatic ionisation energy, to NtBu⁺ (rearranged)": 6.0, "adiabatic electron affinity": 0.28}, "notes": ["NtBu⁺ has 1 stretched or broken C–C bond (2.60 Å) and 1 new C–N contact at a bonding distance (1.42 Å)."]}], "thresholds": [{"bond dissociation energy at 0 K": "Mo(NtBu)Br2 → MoBr2 + NtBu", "eV": {"ωB97M-V": 4.79, "PBE0-D3(BJ)": 4.79, "r²SCAN-D4": 4.86, "B2GP-PLYP-D3(BJ)": 5.32}, "agreement": "They agree on its sign, and span 0.53 eV (11% of ωB97M-V's).", "of_which_eV": {"zero-point": -0.11, "spin–orbit": 0.0}}, {"dissociative ionisation": "e⁻ + Mo(NtBu)Br2 → MoBr2⁺ + NtBu + 2 e⁻", "eV": {"ωB97M-V": 13.33, "PBE0-D3(BJ)": 13.21, "r²SCAN-D4": 13.16, "B2GP-PLYP-D3(BJ)": 13.63}, "agreement": "They agree on its sign, and span 0.47 eV (4% of ωB97M-V's).", "of_which_eV": {"zero-point": -0.11, "spin–orbit": -0.02}, "dissociation_energy_of_Mo(NtBu)Br2⁺_into_these_in_ωB97M-V_eV": 5.44}, {"dissociative ionisation": "e⁻ + Mo(NtBu)Br2 → MoBr2 + NtBu⁺ (rearranged) + 2 e⁻", "eV": {"ωB97M-V": 10.79, "PBE0-D3(BJ)": 10.71, "r²SCAN-D4": 10.76, "B2GP-PLYP-D3(BJ)": 11.32}, "agreement": "They agree on its sign, and span 0.61 eV (6% of ωB97M-V's).", "of_which_eV": {"zero-point": -0.11, "spin–orbit": 0.0}, "dissociation_energy_of_Mo(NtBu)Br2⁺_into_these_in_ωB97M-V_eV": 2.9}, {"dissociative attachment": "e⁻ + Mo(NtBu)Br2 → MoBr2⁻ + NtBu", "eV": {"ωB97M-V": 2.2, "PBE0-D3(BJ)": 2.2, "r²SCAN-D4": 2.32, "B2GP-PLYP-D3(BJ)": 2.76}, "agreement": "They agree on its sign, and span 0.56 eV (25% of ωB97M-V's).", "of_which_eV": {"zero-point": -0.12, "spin–orbit": 0.01}, "dissociation_energy_of_Mo(NtBu)Br2⁻_into_these_in_ωB97M-V_eV": 3.9}, {"dissociative attachment": "e⁻ + Mo(NtBu)Br2 → MoBr2 + NtBu⁻", "eV": {"ωB97M-V": 4.51, "PBE0-D3(BJ)": 4.59, "r²SCAN-D4": 4.57, "B2GP-PLYP-D3(BJ)": 5.08}, "agreement": "They agree on its sign, and span 0.57 eV (13% of ωB97M-V's).", "of_which_eV": {"zero-point": -0.19, "spin–orbit": 0.0}, "dissociation_energy_of_Mo(NtBu)Br2⁻_into_these_in_ωB97M-V_eV": 6.21}, {"ion pair": "e⁻ + Mo(NtBu)Br2 → MoBr2⁻ + NtBu⁺ (rearranged) + e⁻", "eV": {"ωB97M-V": 8.2, "PBE0-D3(BJ)": 8.12, "r²SCAN-D4": 8.22, "B2GP-PLYP-D3(BJ)": 8.76}, "agreement": "They agree on its sign, and span 0.64 eV (8% of ωB97M-V's).", "of_which_eV": {"zero-point": -0.12, "spin–orbit": 0.01}}]}, {"parts": [{"species": "Mo(NtBu)Br", "name": "bromo(tert-butylimido)molybdenum", "spins": {"Mo(NtBu)Br": "quartet", "Mo(NtBu)Br⁺": "triplet", "Mo(NtBu)Br⁻": "triplet"}, "in_ωB97M-V_eV": {"adiabatic ionisation energy": 7.26, "adiabatic electron affinity": 1.42}}, {"species": "Br", "name": "bromine atom", "spins": {"Br": "doublet", "Br⁺": "triplet", "Br⁻": "singlet"}, "in_ωB97M-V_eV": {"adiabatic ionisation energy": 11.71, "adiabatic electron affinity": 3.23}}], "thresholds": [{"bond dissociation energy at 0 K": "Mo(NtBu)Br2 → Mo(NtBu)Br + Br", "eV": {"ωB97M-V": 3.57, "PBE0-D3(BJ)": 3.64, "r²SCAN-D4": 3.7, "B2GP-PLYP-D3(BJ)": 3.79}, "agreement": "They agree on its sign, and span 0.22 eV (6% of ωB97M-V's).", "of_which_eV": {"zero-point": -0.03, "spin–orbit": -0.15}}, {"dissociative ionisation": "e⁻ + Mo(NtBu)Br2 → Mo(NtBu)Br⁺ + Br + 2 e⁻", "eV": {"ωB97M-V": 10.83, "PBE0-D3(BJ)": 10.87, "r²SCAN-D4": 10.91, "B2GP-PLYP-D3(BJ)": 11.0}, "agreement": "They agree on its sign, and span 0.17 eV (2% of ωB97M-V's).", "of_which_eV": {"zero-point": -0.02, "spin–orbit": -0.15}, "dissociation_energy_of_Mo(NtBu)Br2⁺_into_these_in_ωB97M-V_eV": 2.93}, {"dissociative ionisation": "e⁻ + Mo(NtBu)Br2 → Mo(NtBu)Br + Br⁺ + 2 e⁻", "eV": {"ωB97M-V": 15.28, "PBE0-D3(BJ)": 15.39, "r²SCAN-D4": 15.51, "B2GP-PLYP-D3(BJ)": 15.46}, "agreement": "They agree on its sign, and span 0.23 eV (2% of ωB97M-V's).", "of_which_eV": {"zero-point": -0.03, "spin–orbit": -0.2}, "dissociation_energy_of_Mo(NtBu)Br2⁺_into_these_in_ωB97M-V_eV": 7.38}, {"dissociative attachment": "e⁻ + Mo(NtBu)Br2 → Mo(NtBu)Br⁻ + Br", "eV": {"ωB97M-V": 2.16, "PBE0-D3(BJ)": 2.59, "r²SCAN-D4": 2.77, "B2GP-PLYP-D3(BJ)": 2.42}, "agreement": "They agree on its sign, and span 0.61 eV (28% of ωB97M-V's).", "of_which_eV": {"zero-point": -0.05, "spin–orbit": -0.15}, "dissociation_energy_of_Mo(NtBu)Br2⁻_into_these_in_ωB97M-V_eV": 3.85}, {"dissociative attachment": "e⁻ + Mo(NtBu)Br2 → Mo(NtBu)Br + Br⁻", "eV": {"ωB97M-V": 0.34, "PBE0-D3(BJ)": 0.37, "r²SCAN-D4": 0.37, "B2GP-PLYP-D3(BJ)": 0.55}, "agreement": "They agree on its sign, and span 0.21 eV (62% of ωB97M-V's).", "of_which_eV": {"zero-point": -0.03, "spin–orbit": 0.01}, "dissociation_energy_of_Mo(NtBu)Br2⁻_into_these_in_ωB97M-V_eV": 2.04}, {"ion pair": "e⁻ + Mo(NtBu)Br2 → Mo(NtBu)Br⁺ + Br⁻ + e⁻", "eV": {"ωB97M-V": 7.6, "PBE0-D3(BJ)": 7.6, "r²SCAN-D4": 7.59, "B2GP-PLYP-D3(BJ)": 7.77}, "agreement": "They agree on its sign, and span 0.18 eV (2% of ωB97M-V's).", "of_which_eV": {"zero-point": -0.02, "spin–orbit": 0.01}}]}], "notes": ["In ωB97M-V the lowest dissociative ionisation here is e⁻ + Mo(NtBu)Br2 → MoBr2 + NtBu⁺ (rearranged) + 2 e⁻, at 10.79 eV. Another is lower in B2GP-PLYP-D3(BJ).", "Of the thresholds given, the lowest whose ion keeps its own bonds is e⁻ + Mo(NtBu)Br2 → Mo(NtBu)Br⁺ + Br + 2 e⁻, at 10.83 eV.", "In ωB97M-V the lowest dissociative attachment here is e⁻ + Mo(NtBu)Br2 → Mo(NtBu)Br + Br⁻, at 0.34 eV. It's the lowest in the other methods too."]}, "structures": [{"species": "Mo(NtBu)Br2", "spin": "triplet", "⟨S²⟩_in_ωB97M-V": 2.03, "spins_relaxed": ["singlet", "triplet"], "electronic_energies_of_other_low_spins_over_this_one_eV": {"singlet": {"ωB97M-V": 0.27, "PBE0-D3(BJ)": 0.3, "r²SCAN-D4": 0.19, "B2GP-PLYP-D3(BJ)": 0.13, "note": "This is a mixture of spins (⟨S²⟩ is 0.86 in ωB97M-V), so the pure singlet's gap may differ much. It's probably about twice as large."}}, "starts_relaxed": {"by the learned potential": 66, "by DFT": 2}, "in_ωB97X-D3(BJ)": {"parts": [{"part": "Mo", "count": 1, "Hirshfeld_charge_e": 0.55, "Hirshfeld_spin": 1.92}, {"part": "NtBu", "count": 1, "distances_Å": {"Mo–N": 1.677}, "Hirshfeld_charge_e": -0.05, "Hirshfeld_spin": -0.11}, {"part": "Br", "count": 2, "distances_Å": {"Mo–Br": 2.431}, "Hirshfeld_charge_e": -0.25, "Hirshfeld_spin": 0.09}], "angles_degrees": {"Br–Mo–Br": [131], "Br–Mo–N": [115]}, "zero_point_energy_eV": 3.51, "atoms_Å": "Mo 0.000 0.000 0.000; C 0.881 3.754 -0.278; C -0.424 3.034 -0.638; C -1.591 3.543 0.215; C -0.728 3.156 -2.135; N -0.232 1.625 -0.340; H 0.783 4.830 -0.492; H 1.112 3.629 0.790; H 1.720 3.355 -0.868; H -2.514 2.994 -0.025; H -1.760 4.614 0.020; H -1.376 3.409 1.285; H 0.101 2.748 -2.733; H -1.646 2.605 -2.390; H -0.870 4.214 -2.404; Br 1.176 -1.247 -1.724; Br -0.900 -0.726 2.138"}}, {"species": "Mo(NtBu)Br2⁺", "spin": "doublet", "⟨S²⟩_in_ωB97M-V": 0.76, "spins_relaxed": ["doublet", "quartet"], "starts_relaxed": {"by the learned potential": 30, "by DFT": 4}, "in_ωB97X-D3(BJ)": {"parts": [{"part": "Mo", "count": 1, "Hirshfeld_charge_e": 0.79, "Hirshfeld_spin": 0.97}, {"part": "NtBu", "count": 1, "distances_Å": {"Mo–N": 1.652}, "Hirshfeld_charge_e": 0.2, "Hirshfeld_spin": -0.07}, {"part": "Br", "count": 2, "distances_Å": {"Mo–Br": 2.333}, "Hirshfeld_charge_e": 0.01, "Hirshfeld_spin": 0.05}], "angles_degrees": {"Br–Mo–Br": [118], "Br–Mo–N": [106]}, "zero_point_energy_eV": 3.521, "atoms_Å": "Mo 0.000 0.000 0.000; C 0.586 3.869 -0.409; C -0.616 2.966 -0.708; C -1.829 3.307 0.164; C -0.960 2.932 -2.200; N -0.214 1.602 -0.343; H 0.318 4.903 -0.673; H 0.849 3.843 0.659; H 1.462 3.578 -1.007; H -2.664 2.618 -0.031; H -2.159 4.328 -0.078; H -1.573 3.272 1.233; H -0.089 2.635 -2.803; H -1.791 2.240 -2.400; H -1.268 3.941 -2.512; Br -0.204 -1.138 -2.026; Br -1.500 -0.509 1.712"}}, {"species": "Mo(NtBu)Br2⁻", "spin": "quartet", "⟨S²⟩_in_ωB97M-V": 3.78, "spins_relaxed": ["doublet", "quartet"], "electronic_energies_of_other_low_spins_over_this_one_eV": {"doublet": {"ωB97M-V": 0.01, "PBE0-D3(BJ)": 0.14, "r²SCAN-D4": 0.11, "B2GP-PLYP-D3(BJ)": -0.13}}, "starts_relaxed": {"by the learned potential": 52, "by DFT": 5}, "in_ωB97X-D3(BJ)": {"parts": [{"part": "Mo", "count": 1, "Hirshfeld_charge_e": 0.32, "Hirshfeld_spin": 2.71}, {"part": "NtBu", "count": 1, "distances_Å": {"Mo–N": 1.754}, "Hirshfeld_charge_e": -0.45, "Hirshfeld_spin": 0.05}, {"part": "Br", "count": 2, "distances_Å": {"Mo–Br": 2.543}, "Hirshfeld_charge_e": -0.44, "Hirshfeld_spin": 0.12}], "angles_degrees": {"Br–Mo–Br": [110], "Br–Mo–N": [120, 121]}, "zero_point_energy_eV": 3.468, "atoms_Å": "Mo 0.000 0.000 0.000; C -0.195 4.028 -0.652; C -1.046 2.750 -0.683; C -2.409 3.006 -0.021; C -1.248 2.290 -2.136; N -0.354 1.716 0.070; H -0.690 4.854 -1.194; H -0.024 4.343 0.390; H 0.786 3.838 -1.115; H -3.004 2.079 -0.022; H -2.973 3.794 -0.550; H -2.267 3.315 1.027; H -0.275 2.055 -2.597; H -1.862 1.375 -2.163; H -1.751 3.066 -2.739; Br 1.674 -0.922 -1.678; Br -1.870 -1.684 0.348"}}], "notes_on_the_results": {"doubts": ["The methods disagree on the spin of Mo(NtBu)Br2⁻: the doublet is lower in B2GP-PLYP-D3(BJ), by up to 0.13 eV. The relaxed Mo(NtBu)Br2⁻ is taken as the quartet in every method.", "In the reference determinant of B2GP-PLYP-D3(BJ), Mo(NtBu)Br⁺ is a mixture of spins (⟨S²⟩ is 2.29, against 2.00 for a pure triplet), which makes B2GP-PLYP-D3(BJ) less sure.", "In the reference determinant of B2GP-PLYP-D3(BJ), Mo(NtBu)Br⁻ is a mixture of spins (⟨S²⟩ is 2.18, against 2.00 for a pure triplet), which makes B2GP-PLYP-D3(BJ) less sure.", "In the reference determinant of B2GP-PLYP-D3(BJ), Mo(NtBu)Br2⁺ at the neutral's structure is a mixture of spins (⟨S²⟩ is 0.97, against 0.75 for a pure doublet), which makes B2GP-PLYP-D3(BJ) less sure.", "In the reference determinant of B2GP-PLYP-D3(BJ), Mo(NtBu)Br2 at the anion's structure is a mixture of spins (⟨S²⟩ is 2.34, against 2.00 for a pure triplet), which makes B2GP-PLYP-D3(BJ) less sure."]}, "run_times": ["search over shapes, conformers and spins, with the learned potential OrbMol-v2, 3 runs (14 to 17 atoms): 24 to 90 s each on 4 vCPUs (AMD EPYC).", "ωB97X-D3(BJ) relaxations of a neutral species, with its vibrations, and its single points in four functionals and with spin–orbit coupling, and its ions at that structure, its Hartree–Fock orbitals and its dipole in small fields, in PySCF, 2 runs (16 to 17 atoms): 2,698 to 3,895 s each on 8 vCPUs (AMD EPYC, Intel Xeon).", "search over the ions' shapes, conformers and spins, with the learned potential OrbMol-v2, 4 runs (3 to 17 atoms): 26 to 147 s each on 4 vCPUs (AMD EPYC, Intel Xeon).", "ωB97X-D3(BJ) relaxations of a cation, with its vibrations, and its single points in four functionals and with spin–orbit coupling, in PySCF, 2 runs (16 to 17 atoms): 2,096 to 2,747 s each on 8 vCPUs (AMD EPYC, Intel Xeon).", "ωB97X-D3(BJ) relaxations of an anion, with its vibrations, and its single points in four functionals and with spin–orbit coupling, in PySCF, 2 runs (16 to 17 atoms): 3,501 to 5,230 s each on 8 vCPUs (AMD EPYC).", "ωB97X-D3(BJ) relaxations of a neutral species, with its vibrations, and its single points in four functionals and with spin–orbit coupling, and its ions at that structure, its Hartree–Fock orbitals and its dipole in small fields, in PySCF, 3 runs (1 to 14 atoms): 18 to 732 s each on 4 vCPUs (AMD EPYC).", "ωB97X-D3(BJ) relaxations of a cation, with its vibrations, and its single points in four functionals and with spin–orbit coupling, in PySCF, 3 runs (1 to 14 atoms): 17 to 874 s each on 4 vCPUs (AMD EPYC, Intel Xeon).", "ωB97X-D3(BJ) relaxations of an anion, with its vibrations, and its single points in four functionals and with spin–orbit coupling, in PySCF, 3 runs (1 to 14 atoms): 22 to 656 s each on 4 vCPUs (AMD EPYC)."]}